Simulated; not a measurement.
{"formula": "Ac3Ru2O10", "space_group": "C2/m", "property": "electric field gradients and quadrupole couplings", "method": {"name": "r²SCAN", "program": "dft", "known_error": "In our tests on 74 crystals, none a known magnet or with a U, 83 quadrupole couplings lay typically 10% from the measured ones, but small ones can be far off, and in four salts with nearly degenerate d orbitals Fe's Mössbauer splittings were mostly 1.6 to 3 times too large."}, "notes": ["The gradients are for atoms at rest. Vzz is the tensor's principal value of largest size. A coupling is the size of eQVzz/h, for the isotope's tabulated quadrupole moment Q (Stone, IAEA, INDC(NDS)-0833, 2021). A site's number counts its element's sites in the structure's order.", "We haven't compared a gradient at Ac1 and Ac2 with measurement, so the known error doesn't cover it.", "The gradients are those of the magnetic state, whose order, uneven filling of the orbitals or slight distortion can give a site a gradient or an asymmetry that the structure's symmetry forbids. Where it makes a site's atoms differ, the largest is given. An NQR line leaves out the hyperfine field of that order, which would split it.", "The values leave out spin–orbit coupling.", "The remaining notes are on the crystal's structure and ground state.", "Without a U, r²SCAN can turn an insulating oxide or halide with moments into a metal.", "The magnetic orders were compared without spin–orbit coupling, which is strong on Ru, and can change which is lowest.", "r²SCAN can give a metal moments that are too large, or that the real one lacks, and can choose the wrong order."], "caution": "Some of these results are doubtful; see the notes after them.", "structure": {"cell": {"a": 8.045, "b": 8.129, "c": 7.144, "beta": 115.66}, "sites": [["Ac", "2a", 0, 0, 0], ["Ac", "4h", 0, 0.2565, 0.5], ["Ru", "4i", 0.3622, 0, 0.8187], ["O", "4i", 0.0984, 0, 0.7185], ["O", "4i", 0.317, 0, 0.5269], ["O", "4i", 0.3649, 0, 0.096], ["O", "8j", 0.1389, 0.268, 0.211]], "relaxed_in": "r²SCAN", "starting_structure": "a guess, made by putting other elements into another crystal's structure, and relaxing or resizing it with learned potentials"}, "values": {"sites": {"Ac1": {"Vzz_1e21_V_per_m2": 32.4, "asymmetry": 0.61}, "Ac2": {"Vzz_1e21_V_per_m2": -35.4, "asymmetry": 0.4}, "Ru": {"Vzz_1e21_V_per_m2": -7.64, "asymmetry": 0.92, "isotope": "101Ru", "quadrupole_coupling_size_MHz": 85.0, "highest_NQR_line_MHz": 22.8}, "O1": {"Vzz_1e21_V_per_m2": 7.95, "asymmetry": 0.36, "Vzz_axis": "towards a neighbouring Ru", "isotope": "17O", "quadrupole_coupling_size_MHz": 4.92, "highest_NQR_line_MHz": 1.44}, "O2": {"Vzz_1e21_V_per_m2": 8.78, "asymmetry": 0.23, "Vzz_axis": "towards a neighbouring Ru", "isotope": "17O", "quadrupole_coupling_size_MHz": 5.43, "highest_NQR_line_MHz": 1.61}, "O3": {"Vzz_1e21_V_per_m2": -6.46, "asymmetry": 0.56, "Vzz_axis": "along b", "isotope": "17O", "quadrupole_coupling_size_MHz": 4.0, "highest_NQR_line_MHz": 1.14}, "O4": {"Vzz_1e21_V_per_m2": 4.66, "asymmetry": 0.55, "Vzz_axis": "at 18° to its shortest bond (to Ru)", "isotope": "17O", "quadrupole_coupling_size_MHz": 2.88, "highest_NQR_line_MHz": 0.821}}}, "ground_state": {"method": "r²SCAN", "program": "dft", "energy_above_hull_meV_per_atom": 0, "magnetic_order": "antiferromagnetic"}, "notes_on_the_results": {"notes": ["By Löwdin's projections, O1's p orbital along the axis of Vzz holds 1.49 electrons, and the two across it 1.66 each on average; O2's p orbital along the axis of Vzz holds 1.48 electrons, and the two across it 1.67 each on average; O3's p orbital along the axis of Vzz holds 1.70 electrons, and the two across it 1.55 each on average. These counts move charge from anions to cations, so they compare only between sites with like neighbours, and to about 0.03 electron. In our tests an imbalance of under 0.2 electron followed the gradient poorly.", "At Ac1, Ac2 and Ru, a coarser mesh of k-points may change the gradient by up to a quarter, or by 0.04 × 10²¹ V/m² where it is small.", "Where the asymmetry is near 1, Vzz's sign and axis say little."]}, "run_times": {"this_property": ["r²SCAN single point with electric field gradients, 2 runs (30 atoms, spin-polarised): 66 s (144 k-points) and 2.5 min (245 k-points) on 16 vCPUs (Intel Xeon).", "r²SCAN single point (30 atoms, 216 k-points, spin-polarised): 2.5 min on 16 vCPUs (Intel Xeon).", "Together these used 98 vCPU-minutes."]}}